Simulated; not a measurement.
{"formula": "Li2BaCl4", "space_group": "I-42d", "property": "band gap", "method": {"name": "HSE06, without phonons or spin–orbit coupling, but for the values that name the coupling", "program": "dft"}, "values": {"band_gap_eV": 6.93, "gap_type": "direct", "valence_top_at": "Γ", "conduction_bottom_at": "Γ", "least_direct_gap_eV": 6.93, "band_gap_with_spin_orbit_eV": 6.91}, "structure": {"cell": {"a": 9.557, "c": 7.676}, "sites": [["Li", "8d", 0.4378, 0.25, 0.125], ["Ba", "4a", 0, 0, 0], ["Cl", "16e", 0.0422, 0.6929, 0.9036]], "relaxed_in": "r²SCAN+rVV10", "starting_structure": "a calculated one from the Alexandria database"}, "ground_state": {"method": "r²SCAN+rVV10", "program": "dft", "energy_above_hull_meV_per_atom": 66, "band_gap_eV": 6.18, "magnetic_order": "none"}, "notes_on_the_results": {"notes": ["The gap with spin–orbit coupling is HSE06's, less the 0.02 eV that the coupling takes from the gap in r²SCAN on this structure."], "on_the_method": {"known_error": "In our tests on 19 halides to which it gave over 6 eV, HSE06 was 2 eV narrower than the measured gap on average."}}, "run_times": {"this_property": ["HSE06 single point with band energies (14 atoms, 3×3×3 k-mesh, bands at 4 k-points): 24 s on 16 vCPUs (Intel Xeon).", "r²SCAN single point, 2 runs (14 atoms): 9 s (3×3×3 k-mesh) and 9 s (5×5×5 k-mesh) on 4 vCPUs.", "r²SCAN single point with band energies, 2 runs (14 atoms, 3×3×3 k-mesh): 6 s (bands at 3 k-points) and 34 s (bands at 36 k-points) on 4 vCPUs.", "r²SCAN+SOC single point with band energies (14 atoms, 3×3×3 k-mesh, with a search for the band edges over many further k-points): 38 s on 16 vCPUs (Intel Xeon).", "Together these used 20 vCPU-minutes.", "Of these, the runs added for a study of the band edges with spin–orbit coupling (methods run: r²SCAN, r²SCAN+SOC) used 14 vCPU-minutes.", "A calculation may also rest on runs that weren't added for it."]}}